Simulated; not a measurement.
{"formula": "Cu2SiO3", "space_group": "Imm2", "property": "Raman spectrum", "method": {"name": "harmonic modes at Γ, from force constants, Born charges and Raman tensors by perturbation theory in r²SCAN, with Placzek's formula for a powder's areas at 532 nm and 300 K, off resonance", "program": "The DFT code, with our own scripts for the modes, their symmetries and their areas", "known_error": "In our tests on 40 insulators, half of 110 measured Raman lines were met within 1.4%, and nine in ten within 7%; none of those crystals had an imaginary mode at Γ."}, "notes": ["Strongest means of largest area. Widths aren't calculated, and a narrow line may stand taller.", "A mode whose frequency is imaginary or zero has no Raman strength.", "Only a few kinds of bond are examined in naming a mode's motion, so it may also stretch others.", "A negative frequency is an imaginary one.", "The remaining notes are on the crystal's structure and ground state.", "r²SCAN binds monovalent Cu in oxides too weakly against divalent Cu and the metal, by about 0.1 eV for each Cu atom in our test against measurement. So it makes Cu₂O unstable against CuO and Cu, though the real one is stable.", "r²SCAN puts Cu's and Ag's filled d levels too high, so such a compound's gap is typically 0.8 to 1.5 eV too narrow, and can close."], "caution": "Some of these results are doubtful; see the notes after them.", "structure": {"cell": {"a": 2.834, "b": 10.689, "c": 4.382}, "sites": [["Cu", "4d", 0, 0.278, 0], ["Si", "2a", 0, 0, 0.0418], ["O", "2b", 0, 0.5, 0.341], ["O", "4d", 0, 0.1264, 0.2458]], "relaxed_in": "r²SCAN", "starting_structure": "a guess, made by putting other elements into a known structure and scaling its cell"}, "values": {"lines_allowed_by_symmetry": 15, "strongest_line_cm-1": null, "strongest_line_percent_of_area": null, "strongest_line_efficiency_1e-9_per_cm_per_sr": null, "total_efficiency_1e-9_per_cm_per_sr": null, "lines": [{"frequency_cm-1": -117, "symmetry": "B1", "area_percent_of_strongest": null, "kinetic_energy_and_motion": "O 42%, Cu 37%, Si 21%"}, {"frequency_cm-1": 37, "symmetry": "A2", "area_percent_of_strongest": null, "kinetic_energy_and_motion": "Cu 100%"}, {"frequency_cm-1": 111, "symmetry": "B2", "area_percent_of_strongest": null, "kinetic_energy_and_motion": "Cu 85%"}, {"frequency_cm-1": 112, "symmetry": "A1", "area_percent_of_strongest": null, "kinetic_energy_and_motion": "Cu 79%"}, {"frequency_cm-1": 226, "symmetry": "A1", "area_percent_of_strongest": null, "kinetic_energy_and_motion": "Cu 54%, O 24%, Si 22%"}, {"frequency_cm-1": 228, "symmetry": "B2", "area_percent_of_strongest": null, "kinetic_energy_and_motion": "O 75%, Cu 19%"}, {"frequency_cm-1": 303, "symmetry": "A2", "area_percent_of_strongest": null, "kinetic_energy_and_motion": "O 100%"}, {"frequency_cm-1": 327, "symmetry": "B1", "area_percent_of_strongest": null, "kinetic_energy_and_motion": "O 67%, Si 33%"}, {"frequency_cm-1": 378, "symmetry": "B2", "area_percent_of_strongest": null, "kinetic_energy_and_motion": "O 70%, Cu 28%"}, {"frequency_cm-1": 481, "symmetry": "A1", "area_percent_of_strongest": null, "kinetic_energy_and_motion": "O 91%"}, {"frequency_cm-1": 501, "symmetry": "B2", "area_percent_of_strongest": null, "kinetic_energy_and_motion": "O 64%, Si 30%"}, {"frequency_cm-1": 689, "symmetry": "A1", "area_percent_of_strongest": null, "kinetic_energy_and_motion": "O 74%, Si 26%"}, {"frequency_cm-1": 844, "symmetry": "B1", "area_percent_of_strongest": null, "kinetic_energy_and_motion": "O 68%, Si 32%; stretches Si–O"}, {"frequency_cm-1": 923, "symmetry": "A1", "area_percent_of_strongest": null, "kinetic_energy_and_motion": "O 74%, Si 26%; stretches Si–O"}, {"frequency_cm-1": 928, "symmetry": "B2", "area_percent_of_strongest": null, "kinetic_energy_and_motion": "O 58%, Si 42%; stretches Si–O"}], "optical_modes_by_where_symmetry_allows_them": {"Raman": "2A2", "Raman and infrared": "5A1 + 3B1 + 5B2"}, "mean_electronic_permittivity": 4.64}, "ground_state": {"method": "r²SCAN", "program": "dft", "energy_above_hull_meV_per_atom": 231, "magnetic_order": "none"}, "notes_on_the_results": {"notes": ["Its lines under 50 cm⁻¹ aren't counted among the strongest, in the shares or in the efficiencies. They lie close to the laser's own line, and their areas go nearly as the inverse square of an unsure frequency. As calculated, and in percent of the strongest line above 50 cm⁻¹, the area is 145 at 37 cm⁻¹.", "By the unsettled areas, the line of largest area above 50 cm⁻¹, at 923 cm⁻¹ and of symmetry A1, has an efficiency of 144 × 10⁻⁹ per cm and steradian, and 22% of the area of all the transverse lines above 50 cm⁻¹. Together, they have 648 × 10⁻⁹ per cm and steradian.", "The line at 112 cm⁻¹ is 89% as strong as the strongest, so a small error could make them change places.", "No strongest line or area counts as a value, since the structure is unstable as calculated.", "In the vibration at 923 cm⁻¹, with the largest move of an atom taken as 0.1 Å, the first-order changes of length include −0.04 to +0.14 Å for Si–O (1.62 to 1.67 Å long, and changing most at 1.62) and −0.07 to −0.04 Å for Cu–O (1.95 to 2.07 Å long, and changing most at 2.07).", "For the three strongest lines above 50 cm⁻¹ by the unsettled areas, the sites with at least 15% of the kinetic energy are: O2 (73%) and Si (26%) in the A1 line at 923 cm⁻¹; Cu (79%) in the A1 line at 112 cm⁻¹; O2 (81%) in the A1 line at 481 cm⁻¹. An element's sites are numbered in the structure's order.", "With a least direct gap of only 1.09 eV in r²SCAN, the Raman strengths are rough, and in our test a gap of 1.2 eV gave ZnO the wrong strongest line. They grow fast as a gap narrows, so any error in the gap shows in them, and a laser of 2.33 eV that is near the real gap, or above it, gives other strengths, by resonance.", "An imaginary frequency means that in r²SCAN the crystal would distort along that vibration. Moving the atoms along the vibration at 117i cm⁻¹ would lower the space group to Cm.", "Polar modes are given at their transverse frequencies, with only the Raman area that is scattered within about 15 cm⁻¹ of those. Their longitudinal and oblique waves scatter at other frequencies, up to 1040 cm⁻¹, and are left out of the lines, the total and the shares.", "Its harmonic spectrum, by frozen waves, has a mode of 117i cm⁻¹ at Γ, so the crystal may distort at 0 K, and all of this is for the undistorted structure.", "The remaining notes are on the crystal's structure and ground state.", "The crystal's relaxation moved far from the starting structure."]}, "run_times": {"this_property": ["r²SCAN DFPT Γ-point phonons, permittivity and Born charges with their ground state (6 atoms, 432 k-points, further k-points of its own for the field's response): 26 s on 16 vCPUs (AMD EPYC).", "r²SCAN DFPT Raman tensors and χ⁽²⁾ with their ground state (6 atoms, 8×8×8 k-mesh, 12×12×12 k-mesh for the density and further k-points of its own for the field's response): 54 s on 16 vCPUs (AMD EPYC).", "Together these used 21 vCPU-minutes."]}}